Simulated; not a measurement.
{"formula": "YbNi5Si3", "space_group": "Pnma", "property": "magnetic ground state among collinear orders", "method": {"name": "r²SCAN", "program": "dft", "known_error": "On compounds of Ce, Yb and the actinides in our tests, it told rightly whether a magnet has a net moment or is an antiferromagnet in 29 of 41, and gave moments to 30 of 43 that have no magnetic order. Its competing phases and elements may have used any of our builds. Put on one zero, their energies agreed within 0.13 meV per atom in nine of ten, but about one magnetic run in fifty ended in another state."}, "notes": ["The moments are spins alone, and a site's is that within a sphere whose radius is about 0.4 of its atom's shortest bond.", "The values with spin–orbit coupling rest on a further run, with no atom moved and the spins started along c. All the others leave it out.", "r²SCAN binds trivalent Yb too weakly, by about 0.6 eV for each Yb atom beyond its usual error, and divalent YbCl₂ by 0.4, in our tests against measurement. It also puts Yb's filled 4f levels too high, which narrows the gap of a compound of divalent Yb or closes it."], "caution": "Some of these results are doubtful; see the notes after them.", "structure": {"cell": {"a": 18.509, "b": 3.72, "c": 6.623}, "sites": [["Yb", "4c", 0.143, 0.25, 0.1237], ["Ni", "4c", 0.014, 0.25, 0.3834], ["Ni", "4c", 0.1156, 0.25, 0.6412], ["Ni", "4c", 0.294, 0.25, 0.9363], ["Ni", "4c", 0.2998, 0.25, 0.3176], ["Ni", "4c", 0.4953, 0.25, 0.6331], ["Si", "4c", 0.2387, 0.25, 0.6266], ["Si", "4c", 0.4146, 0.25, 0.916], ["Si", "4c", 0.4252, 0.25, 0.3464]], "relaxed_in": "r²SCAN", "starting_structure": "a calculated one from the Materials Project"}, "values": {"magnetic_order": "antiferromagnetic", "kind_of_order_is_decided_in_this_method": false, "net_moment_μB_per_formula_unit": 0.0, "site_moments_μB": {"Yb": [0.35, -0.35]}, "with_spin_orbit": {"sizes_of_spin_moments_μB": {"Yb": 0.16}}, "without_it_on_the_same_k_points": {"sizes_of_spin_moments_μB": {"Yb": 0.34}}, "list_of_orders": [{"order": "the ground state's order (spins opposed in all of the Yb–Yb pairs at 3.72 Å, half at 5.49 Å, half at 5.85 Å and none at 6.62 Å)", "energy_meV_per_magnetic_atom": -1.4}, {"order": "spins opposed in none of the Yb–Yb pairs at 3.72 Å, half at 5.49 Å, none at 5.85 Å and all at 6.62 Å", "energy_meV_per_magnetic_atom": -0.8}, {"order": "spins opposed in all of the Yb–Yb pairs at 3.72 Å, half at 5.49 Å, half at 5.85 Å and all at 6.62 Å", "energy_meV_per_magnetic_atom": -0.8}, {"order": "spins opposed in none of the Yb–Yb pairs at 3.72 Å, all at 5.49 Å, all at 5.85 Å and none at 6.62 Å", "energy_meV_per_magnetic_atom": -0.7}, {"order": "parallel spins", "energy_meV_per_magnetic_atom": 0}]}, "ground_state": {"method": "r²SCAN", "program": "dft", "energy_above_hull_meV_per_atom": 0}, "notes_on_the_results": {"notes": ["By their coarse meshes of k-points, the list's energies can be several meV off.", "The magnetic order is undecided, since the lowest states are too close to rank with confidence. One of them has a net moment of 0.3 μB per formula unit, and the values are for another. Spins are opposed in all of the Yb–Yb pairs at 3.72 Å. The spins form (010) layers 1.9 Å apart, two up and two down. DFT often gives a metal weak moments that the real one lacks, so this one's may not be real.", "This is the lowest state found from ten collinear starts. The list's distances and energies, per Yb, are from rougher runs with fewer k-points, on the structure relaxed from parallel spins. With the full k-points, and relaxed only where that promised a gain, this state lies 1.3 meV per Yb below parallel spins. Relaxing this order promised next to no gain, so its structure is the one to which the parallel start relaxed. The list leaves out further states, from −0.6 up.", "Spin–orbit coupling takes the ground state's density of states at the Fermi level from 0.80 to 1.11 per eV per atom. So large a change may come from a sharp peak, and is then unreliable."]}}